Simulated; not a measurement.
{"material": "monolayer SnS₂ on Co(10-10)", "family": "contacts to monolayer semiconductors", "design": {"channel": "SnS2", "contact": "Co", "face": "(10-10)"}, "system": "monolayer SnS₂ on Co(10-10)", "channel": "SnS₂", "contact": "Co", "contact_structure": "hcp", "contact_face": "(10-10)", "method": "One unstrained sheet on a slab of the contact, relaxed in r²SCAN+rVV10 by our DFT code, with 0.1 eV of Gaussian smearing, from a structure that the learned potential PET-MAD had chosen and relaxed. The free sheet's HSE06 band edges, with spin–orbit shifts from r²SCAN in VASP, are placed by the electrostatic potential at the sheet's innermost atoms. The values are the cells' weighted mean.", "check_against_measurements": {"summary": "Against published spectra of 18 monolayers on clean conductors (such as those of Bruix et al.), hole barriers were 0.20 eV off (root mean square, and 0.64 at worst), and the change from one channel to another 0.13 eV off, while three monolayer transistors' electron barriers (Xing et al. and Liu et al.) were 0.16 to 0.63 eV under the calculated ones. The change from one contact to another is much less sure: in those spectra it was 0.23 eV off, no better than predicting no change (0.20), and in devices, mostly of thicker flakes that were calculated as one sheet, it was 0.34 eV off against 0.42, a gain that rests on one laboratory's series, with only 5 of 14 large calculated changes measured at half their size or more. One more measured contact gave no result, as its relaxation didn't settle. A later comparison, with one spectrum each of MoSSe, WSSe, PtTe₂, phosphorene, arsenene and PbI₂ (such as that of Sakano et al.), was worse: their hole barriers were 0.38 eV off (0.73 for phosphorene), and a change of channel 0.41 eV, against 0.73 for predicting none. Beyond those, only the dichalcogenides of Mo and W, PtSe₂, InSe and GaSe were compared. The other properties, the metallic compounds and most of the other contacts weren't.", "properties": {"electron barrier": {"bar": "missed, with an error of 0.23 eV in a change of contact in spectra, against 0.20 for predicting no change, though it met the bar in devices and, over all the spectra, for a change of channel", "least_change_taken_as_resolved": "0.45 eV"}, "hole barrier": {"bar": "missed, with an error of 0.23 eV in a change of contact in spectra, against 0.20 for predicting no change, though it met the bar in devices and, over all the spectra, for a change of channel", "least_change_taken_as_resolved": "0.45 eV"}}, "failed": {"a barrier's change between two contacts, against spectra": "an error in a change of 0.23 eV, against a bar of 0.40 and 0.20 for predicting no change, though it beat that against devices"}}, "limits": "This is an ideal, clean and static contact to an undoped sheet, unlike a metal that is evaporated straight onto one. The free sheet's edges are moved rigidly, which leaves out the contact's screening of the gap and the mixing of their states. Barriers read from transistors can be far lower. Only pure Fe, Co and Ni have spin, and no charge density wave is looked for, though a contact's free top layer can relax into one. The sheet can shift one thin slab's work function by up to about 0.3 eV.", "caution": "Some of these results are doubtful; see the notes after them.", "definitions": "The electron barrier is the sheet's conduction edge less the Fermi level, and the hole barrier the Fermi level less its valence edge. The spacing is between the two facing planes of atoms. The work of separation parts the two without letting either relax.", "free_sheet": {"structure": "1T", "lattice_A": [3.655, 3.655], "ionisation_energy_eV": 7.399, "electron_affinity_eV": 4.935}, "values": {"electron_barrier_eV": 0.816, "hole_barrier_eV": 1.647, "work_function_of_slab_underside_eV": 4.802, "vacuum_level_change_on_adding_sheet_eV": 1.079, "rigid_work_of_separation_J_per_m2": 5.551, "spacing_between_outer_planes_A": 1.368}, "cells": [{"contact_thickness": "8 planes", "contact_strains": [0.0354, -0.0287], "area_A2": 69.42, "weight": 0.5, "values": {"electron_barrier_eV": 0.811, "hole_barrier_eV": 1.653, "work_function_of_slab_underside_eV": 4.799, "vacuum_level_change_on_adding_sheet_eV": 1.077, "rigid_work_of_separation_J_per_m2": 5.572, "spacing_between_outer_planes_A": 1.365}, "largest_force_eV_per_A": 0.038, "structure_from_learned_potential": {"cell_A": [[-0.0, 6.331, 0.0], [-10.966, 0.0, 0.0], [0.0, 0.0, 26.594]], "symbols": ["Sn", "S", "S", "Sn", "S", "S", "Sn", "S", "S", "Sn", "S", "S", "Sn", "S", "S", "Sn", "S", "S", "Co", "Co", "Co", "Co", "Co", "Co", "Co", "Co", "Co", "Co", "Co", "Co", "Co", "Co", "Co", "Co", "Co", "Co", "Co", "Co", "Co", "Co", "Co", "Co", "Co", "Co", "Co", "Co", "Co", "Co", "Co", "Co", "Co", "Co", "Co", "Co", "Co", "Co", "Co", "Co", "Co", "Co", "Co", "Co", "Co", "Co", "Co", "Co", "Co", "Co", "Co", "Co", "Co", "Co", "Co", "Co"], "positions_A": [[-13.68, 5.178, 17.961], [-13.498, 7.309, 19.395], [-12.368, 6.522, 15.06], [-15.348, 8.461, 18.049], [-15.416, 10.505, 19.594], [-12.621, 9.843, 15.039], [-9.965, 5.22, 17.625], [-9.854, 7.274, 19.203], [-7.862, 5.937, 14.85], [-11.744, 8.322, 17.827], [-11.698, 10.472, 19.21], [-9.527, 9.238, 14.993], [-6.086, 5.21, 17.88], [-6.247, 7.308, 19.362], [-4.405, 6.83, 15.022], [-7.999, 8.266, 17.733], [-8.105, 10.462, 19.034], [-6.212, 9.182, 15.003], [0.085, 0.053, 13.634], [-1.559, 1.837, 13.753], [-3.178, 3.609, 13.638], [-6.256, 0.91, 14.046], [-4.722, 5.357, 13.628], [-7.851, 2.738, 13.721], [-9.344, 4.616, 13.743], [-0.743, 4.123, 13.158], [-2.346, 5.869, 13.186], [-3.89, 1.355, 13.126], [-7.029, 4.993, 13.098], [-5.448, 3.189, 13.071], [-8.591, 0.495, 13.062], [-10.205, 2.266, 13.094], [-10.182, 5.427, 11.618], [-0.783, 0.904, 11.618], [-2.35, 2.713, 11.618], [-5.483, 0.0, 11.618], [-3.916, 4.522, 11.618], [-7.049, 1.809, 11.618], [-8.616, 3.618, 11.618], [0.0, 3.166, 11.026], [-1.566, 4.974, 11.026], [-3.133, 0.452, 11.026], [-6.266, 4.07, 11.026], [-4.7, 2.261, 11.026], [-7.833, 5.879, 11.026], [-9.399, 1.357, 11.026], [-9.399, 4.522, 9.577], [0.0, 0.0, 9.577], [-1.566, 1.809, 9.577], [-4.7, 5.427, 9.577], [-3.133, 3.618, 9.577], [-6.266, 0.904, 9.577], [-7.833, 2.713, 9.577], [-10.182, 2.261, 8.966], [-0.783, 4.07, 8.966], [-2.35, 5.879, 8.966], [-5.483, 3.166, 8.966], [-3.916, 1.357, 8.966], [-7.049, 4.974, 8.966], [-8.616, 0.452, 8.966], [-8.616, 3.618, 7.499], [-10.182, 5.427, 7.499], [-0.783, 0.904, 7.499], [-3.916, 4.522, 7.499], [-2.35, 2.713, 7.499], [-5.483, 0.0, 7.499], [-7.049, 1.809, 7.499], [-9.399, 1.357, 7.0], [0.0, 3.166, 7.0], [-1.566, 4.974, 7.0], [-4.7, 2.261, 7.0], [-3.133, 0.452, 7.0], [-6.266, 4.07, 7.0], [-7.833, 5.879, 7.0]]}, "structure_after_dft": {"cell_A": [[-0.0, 6.331, 0.0], [-10.966, 0.0, 0.0], [0.0, 0.0, 26.594]], "symbols": ["Sn", "S", "S", "Sn", "S", "S", "Sn", "S", "S", "Sn", "S", "S", "Sn", "S", "S", "Sn", "S", "S", "Co", "Co", "Co", "Co", "Co", "Co", "Co", "Co", "Co", "Co", "Co", "Co", "Co", "Co", "Co", "Co", "Co", "Co", "Co", "Co", "Co", "Co", "Co", "Co", "Co", "Co", "Co", "Co", "Co", "Co", "Co", "Co", "Co", "Co", "Co", "Co", "Co", "Co", "Co", "Co", "Co", "Co", "Co", "Co", "Co", "Co", "Co", "Co", "Co", "Co", "Co", "Co", "Co", "Co", "Co", "Co"], "positions_A": [[-13.691, 5.481, 17.666], [-13.292, 7.66, 19.034], [-11.852, 6.796, 15.763], [-15.364, 8.901, 18.155], [-15.17, 10.894, 19.738], [-12.694, 9.997, 15.281], [-9.594, 5.492, 17.568], [-9.766, 7.662, 18.972], [-7.974, 6.294, 15.018], [-11.547, 8.668, 17.521], [-11.594, 10.799, 18.844], [-9.541, 9.369, 15.283], [-5.995, 5.666, 18.281], [-6.068, 7.733, 19.763], [-4.316, 7.023, 15.167], [-7.652, 8.741, 17.937], [-8.0, 10.841, 19.388], [-5.966, 10.09, 15.015], [0.044, 0.048, 13.815], [-1.598, 1.76, 14.018], [-3.261, 3.521, 13.78], [-6.224, 0.946, 13.941], [-4.715, 5.326, 13.885], [-7.782, 2.714, 13.923], [-9.312, 4.669, 13.861], [-0.792, 4.076, 13.198], [-2.355, 5.839, 13.121], [-3.891, 1.309, 13.111], [-7.007, 5.016, 13.259], [-5.492, 3.115, 13.019], [-8.619, 0.529, 13.047], [-10.157, 2.344, 13.186], [-10.182, 5.427, 11.754], [-0.783, 0.904, 11.754], [-2.35, 2.713, 11.754], [-5.483, 0.0, 11.754], [-3.916, 4.522, 11.754], [-7.049, 1.809, 11.754], [-8.616, 3.618, 11.754], [0.0, 3.166, 10.999], [-1.566, 4.974, 10.999], [-3.133, 0.452, 10.999], [-6.266, 4.07, 10.999], [-4.7, 2.261, 10.999], [-7.833, 5.879, 10.999], [-9.399, 1.357, 10.999], [-9.399, 4.522, 9.597], [0.0, 0.0, 9.597], [-1.566, 1.809, 9.597], [-4.7, 5.427, 9.597], [-3.133, 3.618, 9.597], [-6.266, 0.904, 9.597], [-7.833, 2.713, 9.597], [-10.182, 2.261, 8.846], [-0.783, 4.07, 8.846], [-2.35, 5.879, 8.846], [-5.483, 3.166, 8.846], [-3.916, 1.357, 8.846], [-7.049, 4.974, 8.846], [-8.616, 0.452, 8.846], [-8.616, 3.618, 7.438], [-10.182, 5.427, 7.438], [-0.783, 0.904, 7.438], [-3.916, 4.522, 7.438], [-2.35, 2.713, 7.438], [-5.483, 0.0, 7.438], [-7.049, 1.809, 7.438], [-9.399, 1.357, 6.799], [0.0, 3.166, 6.799], [-1.566, 4.974, 6.799], [-4.7, 2.261, 6.799], [-3.133, 0.452, 6.799], [-6.266, 4.07, 6.799], [-7.833, 5.879, 6.799]]}}, {"contact_thickness": "10 planes", "contact_strains": [0.0354, -0.0287], "area_A2": 69.42, "weight": 0.5, "values": {"electron_barrier_eV": 0.822, "hole_barrier_eV": 1.642, "work_function_of_slab_underside_eV": 4.804, "vacuum_level_change_on_adding_sheet_eV": 1.081, "rigid_work_of_separation_J_per_m2": 5.529, "spacing_between_outer_planes_A": 1.371}, "largest_force_eV_per_A": 0.036, "structure_from_learned_potential": {"cell_A": [[-0.0, 6.331, 0.0], [-10.966, 0.0, 0.0], [0.0, 0.0, 28.685]], "symbols": ["Sn", "S", "S", "Sn", "S", "S", "Sn", "S", "S", "Sn", "S", "S", "Sn", "S", "S", "Sn", "S", "S", "Co", "Co", "Co", "Co", "Co", "Co", "Co", "Co", "Co", "Co", "Co", "Co", "Co", "Co", "Co", "Co", "Co", "Co", "Co", "Co", "Co", "Co", "Co", "Co", "Co", "Co", "Co", "Co", "Co", "Co", "Co", "Co", "Co", "Co", "Co", "Co", "Co", "Co", "Co", "Co", "Co", "Co", "Co", "Co", "Co", "Co", "Co", "Co", "Co", "Co", "Co", "Co", "Co", "Co", "Co", "Co", "Co", "Co", "Co", "Co", "Co", "Co", "Co", "Co", "Co", "Co", "Co", "Co", "Co", "Co"], "positions_A": [[-13.698, 5.165, 20.045], [-13.512, 7.301, 21.47], [-12.377, 6.517, 17.141], [-15.369, 8.456, 20.137], [-15.432, 10.498, 21.685], [-12.619, 9.843, 17.117], [-9.98, 5.211, 19.701], [-9.871, 7.271, 21.27], [-7.864, 5.934, 16.923], [-11.763, 8.318, 19.898], [-11.712, 10.463, 21.289], [-9.532, 9.227, 17.071], [-6.101, 5.207, 19.972], [-6.264, 7.304, 21.455], [-4.405, 6.836, 17.1], [-8.007, 8.264, 19.814], [-8.124, 10.458, 21.119], [-6.208, 9.183, 17.077], [0.081, 0.049, 15.721], [-1.56, 1.834, 15.833], [-3.182, 3.605, 15.722], [-6.257, 0.909, 16.124], [-4.723, 5.356, 15.713], [-7.853, 2.734, 15.803], [-9.348, 4.61, 15.826], [-0.751, 4.116, 15.224], [-2.34, 5.871, 15.25], [-3.894, 1.35, 15.194], [-7.031, 4.993, 15.165], [-5.452, 3.187, 15.138], [-8.595, 0.488, 15.131], [-10.204, 2.265, 15.163], [-10.182, 5.427, 13.712], [-0.783, 0.904, 13.712], [-2.35, 2.713, 13.712], [-5.483, 0.0, 13.712], [-3.916, 4.522, 13.712], [-7.049, 1.809, 13.712], [-8.616, 3.618, 13.712], [0.0, 3.166, 13.098], [-1.566, 4.974, 13.098], [-3.133, 0.452, 13.098], [-6.266, 4.07, 13.098], [-4.7, 2.261, 13.098], [-7.833, 5.879, 13.098], [-9.399, 1.357, 13.098], [-9.399, 4.522, 11.659], [0.0, 0.0, 11.659], [-1.566, 1.809, 11.659], [-4.7, 5.427, 11.659], [-3.133, 3.618, 11.659], [-6.266, 0.904, 11.659], [-7.833, 2.713, 11.659], [-10.182, 2.261, 11.019], [-0.783, 4.07, 11.019], [-2.35, 5.879, 11.019], [-5.483, 3.166, 11.019], [-3.916, 1.357, 11.019], [-7.049, 4.974, 11.019], [-8.616, 0.452, 11.019], [-8.616, 3.618, 9.588], [-10.182, 5.427, 9.588], [-0.783, 0.904, 9.588], [-3.916, 4.522, 9.588], [-2.35, 2.713, 9.588], [-5.483, 0.0, 9.588], [-7.049, 1.809, 9.588], [-9.399, 1.357, 8.965], [0.0, 3.166, 8.965], [-1.566, 4.974, 8.965], [-4.7, 2.261, 8.965], [-3.133, 0.452, 8.965], [-6.266, 4.07, 8.965], [-7.833, 5.879, 8.965], [-7.833, 2.713, 7.507], [-9.399, 4.522, 7.507], [0.0, 0.0, 7.507], [-3.133, 3.618, 7.507], [-1.566, 1.809, 7.507], [-4.7, 5.427, 7.507], [-6.266, 0.904, 7.507], [-8.616, 0.452, 7.0], [-10.182, 2.261, 7.0], [-0.783, 4.07, 7.0], [-3.916, 1.357, 7.0], [-2.35, 5.879, 7.0], [-5.483, 3.166, 7.0], [-7.049, 4.974, 7.0]]}, "structure_after_dft": {"cell_A": [[-0.0, 6.331, 0.0], [-10.966, 0.0, 0.0], [0.0, 0.0, 28.685]], "symbols": ["Sn", "S", "S", "Sn", "S", "S", "Sn", "S", "S", "Sn", "S", "S", "Sn", "S", "S", "Sn", "S", "S", "Co", "Co", "Co", "Co", "Co", "Co", "Co", "Co", "Co", "Co", "Co", "Co", "Co", "Co", "Co", "Co", "Co", "Co", "Co", "Co", "Co", "Co", "Co", "Co", "Co", "Co", "Co", "Co", "Co", "Co", "Co", "Co", "Co", "Co", "Co", "Co", "Co", "Co", "Co", "Co", "Co", "Co", "Co", "Co", "Co", "Co", "Co", "Co", "Co", "Co", "Co", "Co", "Co", "Co", "Co", "Co", "Co", "Co", "Co", "Co", "Co", "Co", "Co", "Co", "Co", "Co", "Co", "Co", "Co", "Co"], "positions_A": [[-13.626, 5.503, 19.758], [-13.228, 7.681, 21.12], [-11.807, 6.807, 17.866], [-15.305, 8.913, 20.24], [-15.112, 10.911, 21.821], [-12.691, 9.996, 17.379], [-9.537, 5.513, 19.669], [-9.71, 7.681, 21.073], [-7.966, 6.304, 17.124], [-11.475, 8.687, 19.602], [-11.535, 10.812, 20.932], [-9.509, 9.403, 17.436], [-5.941, 5.684, 20.369], [-6.002, 7.748, 21.858], [-4.29, 7.011, 17.283], [-7.593, 8.752, 20.034], [-7.944, 10.854, 21.481], [-5.959, 10.077, 17.125], [0.042, 0.038, 15.92], [-1.601, 1.757, 16.12], [-3.268, 3.52, 15.892], [-6.211, 0.954, 16.052], [-4.72, 5.325, 15.996], [-7.782, 2.722, 16.031], [-9.3, 4.674, 15.973], [-0.794, 4.072, 15.305], [-2.353, 5.837, 15.236], [-3.886, 1.307, 15.219], [-7.008, 5.024, 15.354], [-5.493, 3.119, 15.121], [-8.624, 0.542, 15.155], [-10.156, 2.355, 15.321], [-10.182, 5.427, 13.863], [-0.783, 0.904, 13.863], [-2.35, 2.713, 13.863], [-5.483, 0.0, 13.863], [-3.916, 4.522, 13.863], [-7.049, 1.809, 13.863], [-8.616, 3.618, 13.863], [0.0, 3.166, 13.096], [-1.566, 4.974, 13.096], [-3.133, 0.452, 13.096], [-6.266, 4.07, 13.096], [-4.7, 2.261, 13.096], [-7.833, 5.879, 13.096], [-9.399, 1.357, 13.096], [-9.399, 4.522, 11.711], [0.0, 0.0, 11.711], [-1.566, 1.809, 11.711], [-4.7, 5.427, 11.711], [-3.133, 3.618, 11.711], [-6.266, 0.904, 11.711], [-7.833, 2.713, 11.711], [-10.182, 2.261, 10.958], [-0.783, 4.07, 10.958], [-2.35, 5.879, 10.958], [-5.483, 3.166, 10.958], [-3.916, 1.357, 10.958], [-7.049, 4.974, 10.958], [-8.616, 0.452, 10.958], [-8.616, 3.618, 9.557], [-10.182, 5.427, 9.557], [-0.783, 0.904, 9.557], [-3.916, 4.522, 9.557], [-2.35, 2.713, 9.557], [-5.483, 0.0, 9.557], [-7.049, 1.809, 9.557], [-9.399, 1.357, 8.807], [0.0, 3.166, 8.807], [-1.566, 4.974, 8.807], [-4.7, 2.261, 8.807], [-3.133, 0.452, 8.807], [-6.266, 4.07, 8.807], [-7.833, 5.879, 8.807], [-7.833, 2.713, 7.399], [-9.399, 4.522, 7.399], [0.0, 0.0, 7.399], [-3.133, 3.618, 7.399], [-1.566, 1.809, 7.399], [-4.7, 5.427, 7.399], [-6.266, 0.904, 7.399], [-8.616, 0.452, 6.76], [-10.182, 2.261, 6.76], [-0.783, 4.07, 6.76], [-3.916, 1.357, 6.76], [-2.35, 5.879, 6.76], [-5.483, 3.166, 6.76], [-7.049, 4.974, 6.76]]}}], "notes_on_the_results": {"notes": ["in the first cell, the atoms of the sheet's lowest plane lie from 1.13 to 1.87 Å over the contact's top plane, and the barriers are means over places that differ by up to 0.59 eV", "in the second cell, the atoms of the sheet's lowest plane lie from 1.13 to 1.87 Å over the contact's top plane, and the barriers are means over places that differ by up to 0.59 eV", "a bond in the sheet has changed by over 10%, so the barriers only say where the free sheet's edges would lie"]}, "run_times": ["starting structure from the learned potential PET-MAD, 2 runs (74 to 88 atoms): 95 to 120 s each on 16 vCPUs (AMD EPYC).", "r²SCAN+rVV10 relaxation in our DFT code, 3 runs (74 to 88 atoms): 4,512 to 5,465 s each on 60 vCPUs (AMD EPYC, Intel Xeon).", "r²SCAN+rVV10 single point in our DFT code, 2 runs (74 to 88 atoms): 1,358 to 1,597 s each on 60 vCPUs (AMD EPYC).", "r²SCAN+rVV10 single points on the whole and its two parts in our DFT code, 2 runs (74 to 88 atoms): 1,201 to 1,399 s each on 60 vCPUs (AMD EPYC)."]}